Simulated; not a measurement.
{"formula": "CsSbCl6", "space_group": "C2/c", "property": "Bader charges", "method": {"name": "r²SCAN+rVV10, with Bader's analysis of the density", "program": "our DFT code", "known_error": "In our tests on over 100 crystals, our DFT code's and VASP's mean charges of an element differed by 0.01 e in the median, and by about 0.3 e at most, in perchlorates, where our DFT code's match a calculation with all the electrons."}, "notes": ["A Bader charge is not an oxidation state: in a salt it's usually smaller, and in an alloy it also counts how the atoms share the space.", "Our own script averages the atoms' charges, and gives any maximum of the density on a bond between two like atoms of a non-metal or metalloid to those atoms.", "The values leave out spin–orbit coupling.", "The remaining notes are on the crystal's structure and ground state.", "The gap of a halide in r²SCAN+rVV10 is typically 25 to 35% too narrow, by our tests."], "caution": "The crystal's structure or ground state is in some doubt; see the notes after the results.", "values": {"mean_charges_e": {"Cs": 0.89, "Sb": 2.36, "Cl": -0.54}, "mean_basin_volumes_Å3": {"Cs": 36.4, "Sb": 12.2, "Cl": 30.5}}, "structure": {"cell": {"a": 12.176, "b": 6.334, "c": 12.263, "beta": 101.98}, "sites": [["Cs", "4e", 0, 0.1126, 0.25], ["Sb", "4c", 0.25, 0.25, 0], ["Cl", "8f", 0.0767, 0.3857, 0.8935], ["Cl", "8f", 0.1528, 0.058, 0.5402], ["Cl", "8f", 0.2142, 0.4186, 0.1638]], "relaxed_in": "r²SCAN+rVV10", "starting_structure": "a calculated one from the Materials Project"}, "ground_state": {"method": "r²SCAN+rVV10", "program": "our DFT code", "energy_above_hull_meV_per_atom": 0, "magnetic_order": "none"}, "notes_on_the_results": {"notes": ["The remaining notes are on the crystal's structure and ground state.", "Learned potentials relaxed some other structures of this formula and put them higher, and DFT didn't calculate them, so one may still be lower."]}, "run_times": {"this_property": ["Our DFT code, r²SCAN+rVV10 single point with Bader charges (16 atoms, 80 k-points): 16 s on 16 vCPUs (Intel Xeon)."]}}